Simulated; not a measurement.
{"formula": "LaFeO3", "space_group": "Pnma", "property": "relaxed structure and ground state", "method": {"name": "vdW-DF3-opt2", "program": "VASP 6.6.1", "in_general": "The crystal is relaxed with density functional theory in VASP, a plane-wave PAW code, using vdW-DF3-opt2, a nonlocal van der Waals functional, with spin. DFT starts from a learned potential's guess (PET-MAD or PET-OMat) where that lies near the starting structure, and from the starting structure too where the guess goes far. A few collinear magnetic orders are tried wherever a moment survives, and the relaxation keeps the starting symmetry unless such an order lowers it. All this is at 0 K, for perfectly ordered crystals, without zero-point energy, spin–orbit coupling or a Hubbard U. VASP gives the energies, forces and stresses, and our own optimiser moves the atoms and the cell, with the stress corrected for the finite cutoff.", "caveats": ["This functional's exchange is a GGA's, which makes a magnetic insulator's gap far too narrow, or closes it. In our test rev-vdW-DF2 gave NiCl₂ 1.0 eV, where HSE06 gave 4.2.", "The ground state's runs didn't search the filling of the open d or f shell, so a state of lower energy, perhaps with a gap, may have been missed."]}, "notes": ["This functional's exchange is a GGA's, which makes a magnetic insulator's gap far too narrow, or closes it. In our test rev-vdW-DF2 gave NiCl₂ 1.0 eV, where HSE06 gave 4.2."], "values": {"volume_Å3_per_atom": 11.37, "density_g_per_cm3": 7.09, "formation_energy_eV_per_atom": -2.625, "band_gap_eV": 0.0, "magnetic_order": "ferromagnetic", "net_spin_moment_μB_per_formula_unit": 2.92, "largest_atomic_spin_moment_μB": 2.42}, "structure": {"cell": {"a": 5.417, "b": 7.676, "c": 5.467}, "sites": [["La", "4c", 0.0151, 0.25, 0.4972], ["Fe", "4a", 0, 0, 0], ["O", "4c", 0.4976, 0.25, 0.5552], ["O", "8d", 0.2328, 0.529, 0.733]], "relaxed_in": "vdW-DF3-opt2", "starting_structure": "a measured one from the Crystallography Open Database", "before_relaxation": {"space_group": "Pnma", "cell": {"a": 5.565, "b": 7.852, "c": 5.555}, "sites": [["La", "4c", 0.0289, 0.25, 0.4933], ["Fe", "4a", 0, 0, 0], ["O", "4c", 0.486, 0.25, 0.5741], ["O", "8d", 0.2173, 0.5394, 0.7182]]}}, "measured": ["Measured at 275 K: a = 5.565 Å, b = 7.852 Å and c = 5.555 Å (Dixon et al., Journal of Solid State Chemistry, 2015; COD 1561805). The relaxed volume is 6.3% smaller. In the measured cell, the relaxed fractional coordinates put every atom within 0.15 Å of its measured place."], "notes_on_the_results": {"notes": ["Relaxed LaFeO₃: space group Pnma, 20 atoms in the primitive cell, 11.37 Å³ per atom, 7.09 g/cm³", "Neighbours: La has 12 O at 2.45 to 3.02 Å [distorted LaO₁₂ cuboctahedron]. Fe has 6 O at 1.94 Å [FeO₆ octahedron]. O1 has 2 Fe at 1.94 Å (162° apart) and 4 La at 2.45 to 3.02 Å. O2 has 2 Fe at 1.94 Å (165° apart) and 4 La at 2.50 to 3.02 Å. The shortest La–Fe distance is 3.25 Å, La–La 3.83 Å and Fe–Fe 3.84 Å.", "Formation energy: −2.625 eV per atom, from double hcp La (space group P6_3/mmc), ferromagnetic bcc Fe (space group Im-3m) and O₂ molecules.", "Magnetism: ferromagnetic, with a net moment of 2.92 μB per formula unit (μ₀M = 0.599 T). The pairs that O bridges at over 140° are Fe–O–Fe at 3.84 Å (162 to 165°). The moments within atomic spheres, whose radii are about 0.4 of each atom's shortest bond and so grow with it, are Fe 2.42, O1 0.08, O2 0.08 μB.", "This is the lowest state found from 22 collinear starts (one more did not converge). On the structure relaxed from parallel spins, rougher runs with fewer k-points give the states these energies in meV per Fe, by the share of Fe–Fe pairs that are opposed: parallel, 0; 1/6 at 3.85 Å and 2/5 at 5.44 Å, +46; 1/3 at 3.85 Å and 2/5 at 5.44 Å, +69; 1/3 at 3.85 Å and 3/5 at 5.44 Å, +71; all at 3.85 Å and none at 5.44 Å (3.4 μB on Fe), +189. With each relaxed and with the full k-points, the best other state lies 22 meV per Fe higher. The best other state turns over less often than the simplest orders do, as with two layers up and two down, or unevenly, as with one spin in four. The lowest of those simplest orders lies at +81 meV per Fe with the full k-points. The list leaves out further states, from +106 up.", "Band gap (vdW-DF3-opt2): none, so it is a metal. The density of states at the Fermi level, averaged over about 0.1 eV, is 0.53 per eV per atom. Its spin polarisation is 66%, in favour of the minority spin."]}, "run_times": {"this_calculation": ["VASP, vdW-DF3-opt2 single point, 31 runs: from 70 s (20 atoms, 72 k-points, light settings) to 2.9 h (40 atoms, 32 k-points, spin-polarised, light settings) on 32 vCPUs, summing to 13 h.", "The learned potential PET-OMat, finite-difference Hessian to precondition DFT's relaxation, 11 runs: from 9 s (20 atoms) to 15 s (40 atoms) on 4 vCPUs, summing to 2.4 min.", "VASP, vdW-DF3-opt2 relaxation, 11 runs (spin-polarised): from 19 min (20 atoms, 200 k-points, 3 steps) to 5.1 h (40 atoms, 36 k-points, 17 steps) on 32 vCPUs, summing to 23 h.", "VASP, vdW-DF3-opt2 single point, unfinished (80 atoms, 16 k-points, spin-polarised, light settings): 10 h on 32 vCPUs (AMD EPYC).", "VASP, vdW-DF3-opt2 single point with band energies (20 atoms, 240 k-points, bands at 116 k-points, spin-polarised): 30 min on 32 vCPUs (AMD EPYC).", "Together these used 1464 vCPU-hours."]}}